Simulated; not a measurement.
{"material": "HfSeS on MoSi₂N₄", "family": "stacked monolayers of unlike semiconductors", "design": {"first": "MoSi2N4", "second": "HfSeS"}, "what": "The band offsets of one monolayer on another. The barrier for an electron is the second sheet's conduction edge less the first's, and for a hole the first's valence edge less the second's. Where a sheet's two faces are of different elements, the one named last faces the other sheet. A polar sheet's free structure may be given either way up. No sheet's stability was tested. Structures are Cartesian, in Å.", "method": "Each free sheet is relaxed in r²SCAN+rVV10 within its structure type, after a rough relaxation in PBEsol. Its band edges against the vacuum are HSE06's, with r²SCAN's shift by spin–orbit coupling. A slightly strained common cell, relaxed in r²SCAN+rVV10, adds the dipole that joining makes. It stands for a twisted or incommensurate stack, on which the spacing and binding depend. The sheets' mixing of states and screening of each other are left out, as are excitons, and an alloy is one ordered cell. All is in VASP, without spin polarisation.", "check_against_measurements": {"summary": "No barrier for electrons was scored against a measurement in this family. Five between dichalcogenides of Mo, W or Pt were missed by 0.07 eV on average (Baranowski 2017, Li 2021, Catanzaro 2023, Zhao 2024, Zhang 2025). The one that was found for another sheet, from MoS₂ into BN, is converted from two measurements for holes that disagree (Xing 2020, Huberich 2026), and the calculation is 1.3 eV under their mean. The barrier for holes failed its check, mostly through doubtful measurements that it missed by up to 2.8 eV, as from WSe₂ into SnS₂ (Zribi 2019). It was 0.4 to 0.5 eV too small into BN from three dichalcogenides (Ulstrup 2019, Sushko 2020, Magorrian 2022), and 0.4 too large from MoSe₂ into PbI₂ (Xiao 2020). From WS₂ into GaS it is 0.97 eV, against 0.58 for stoichiometric GaS and 0.92 for a sulphur-poor film (Lu 2021). The least change below is a guess from those misses. No binding energy was checked.", "properties": {"barrier for electrons": {"bar": "unchecked", "least_change_taken_as_resolved": "0.6 eV"}}, "failed": {"barrier for holes": "an error in a change of 1.12 eV, against a bar of 0.35 and 1.07 for predicting no change, mostly through three doubtful measurements among nine"}}, "caution": "Some of these results are doubtful; see the notes after them.", "first": {"name": "MoSi2N4", "formula": "MoSi2N4", "structure_type": "seven planes, like MoSi₂N₄", "edges_against_the_facing_vacuum_eV": {"r2SCAN": {"valence": -5.444, "conduction": -3.516}, "HSE06": {"valence": -5.892, "conduction": -3.493}, "HSE06_with_spin_orbit_shift": {"valence": -5.893, "conduction": -3.497}}, "edges_in_this_cell's_zone": ["Γ", "K"], "gap_eV": 2.396, "least_direct_gap_eV": 2.538, "vacuum_rise_from_far_to_facing_side_eV": -0.0, "before_relaxing": {"symbols": ["N", "Si", "N", "Mo", "N", "Si", "N"], "cell": [[2.9484, 0.0, 0.0], [-1.4742, 2.553389, 0.0], [0.0, 0.0, 21.283563]], "positions": [[1.4742, 0.85113, 7.0], [0.0, 1.70226, 7.643982], [0.0, 1.70226, 9.463982], [0.0, 0.0, 10.641782], [0.0, 1.70226, 11.819581], [0.0, 1.70226, 13.639581], [1.4742, 0.85113, 14.283563]]}, "relaxed": {"symbols": ["N", "Si", "N", "Mo", "N", "Si", "N"], "cell": [[2.891217, 0.0, 0.0], [-1.445609, 2.503867, 0.0], [0.0, 0.0, 20.957404]], "positions": [[1.445609, 0.834622, 7.0], [0.0, 1.669245, 7.495911], [0.0, 1.669245, 9.231317], [0.0, -0.0, 10.478702], [0.0, 1.669245, 11.726088], [0.0, 1.669245, 13.461494], [1.445609, 0.834622, 13.957404]]}}, "second": {"name": "HfSeS", "formula": "HfSeS", "structure_type": "octahedra, like CdI₂", "edges_against_the_facing_vacuum_eV": {"r2SCAN": {"valence": -6.076, "conduction": -4.917}, "HSE06": {"valence": -6.325, "conduction": -4.769}, "HSE06_with_spin_orbit_shift": {"valence": -6.178, "conduction": -4.767}}, "edges_in_this_cell's_zone": ["Γ", "M"], "gap_eV": 1.411, "least_direct_gap_eV": 2.289, "vacuum_rise_from_far_to_facing_side_eV": -0.069, "before_relaxing": {"symbols": ["S", "Hf", "Se"], "cell": [[3.6465, 0.0, 0.0], [-1.82325, 3.157962, 0.0], [0.0, 0.0, 17.129279]], "positions": [[-0.0, 2.105308, 7.0], [0.0, 0.0, 8.438812], [1.82325, 1.052654, 10.129279]]}, "relaxed": {"symbols": ["S", "Hf", "Se"], "cell": [[3.689182, 0.0, 0.0], [-1.844591, 3.194925, 0.0], [0.0, 0.0, 16.992775]], "positions": [[-0.0, 2.12995, 7.0], [-0.0, 0.0, 8.385896], [1.844591, 1.064975, 9.992775]]}}, "alignment": "type II, with electrons in HfSeS and holes in MoSi₂N₄, 1.22 eV apart", "barriers_from_first_into_second_eV": {"electron": -1.175, "hole": 0.191}, "stack": {"principal_strains": [[-0.0176, -0.0176], [0.0185, 0.0185]], "spacing_A": 3.319, "rigid_binding_meV_per_A2": 16.77, "rise_of_second_sheet_by_the_dipole_eV": 0.094, "before_relaxing": {"symbols": ["N", "Si", "N", "Mo", "N", "Si", "N", "N", "Si", "N", "Mo", "N", "Si", "N", "N", "Si", "N", "Mo", "N", "Si", "N", "N", "Si", "N", "Mo", "N", "Si", "N", "N", "Si", "N", "Mo", "N", "Si", "N", "N", "Si", "N", "Mo", "N", "Si", "N", "N", "Si", "N", "Mo", "N", "Si", "N", "S", "Hf", "Se", "S", "Hf", "Se", "S", "Hf", "Se", "S", "Hf", "Se"], "cell": [[7.515124, 0.0, 0.0], [-3.757561, 6.508289, 0.0], [0.0, 0.0, 27.145179]], "positions": [[3.757562, 2.16943, 7.0], [3.220767, 0.619837, 7.495911], [3.220767, 0.619837, 9.231317], [4.831151, 0.929756, 10.478702], [3.220767, 0.619837, 11.726088], [3.220767, 0.619837, 13.461494], [3.757562, 2.16943, 13.957404], [3.220768, 4.958697, 7.0], [2.683973, 3.409104, 7.495911], [2.683973, 3.409104, 9.231317], [4.294357, 3.719022, 10.478702], [2.683973, 3.409104, 11.726088], [2.683973, 3.409104, 13.461494], [3.220768, 4.958697, 13.957404], [1.07359, 3.099186, 7.0], [0.536794, 1.549593, 7.495911], [0.536794, 1.549593, 9.231317], [2.147178, 1.859511, 10.478702], [0.536794, 1.549593, 11.726088], [0.536794, 1.549593, 13.461494], [1.07359, 3.099186, 13.957404], [6.441535, 1.239675, 7.0], [2.147179, 6.198371, 7.495911], [2.147179, 6.198371, 9.231317], [0.0, 0.0, 10.478702], [2.147179, 6.198371, 11.726088], [2.147179, 6.198371, 13.461494], [6.441535, 1.239675, 13.957404], [0.536795, 5.888453, 7.0], [0.0, 4.33886, 7.495911], [0.0, 4.33886, 9.231317], [1.610384, 4.648778, 10.478702], [0.0, 4.33886, 11.726088], [0.0, 4.33886, 13.461494], [0.536795, 5.888453, 13.957404], [-1.610383, 4.028942, 7.0], [5.367946, 2.479348, 7.495911], [5.367946, 2.479348, 9.231317], [-0.536794, 2.789267, 10.478702], [5.367946, 2.479348, 11.726088], [5.367946, 2.479348, 13.461494], [-1.610383, 4.028942, 13.957404], [1.610384, 0.309919, 7.0], [-2.683973, 5.268615, 7.495911], [-2.683973, 5.268615, 9.231317], [-1.073589, 5.578534, 10.478702], [-2.683973, 5.268615, 11.726088], [-2.683973, 5.268615, 13.461494], [1.610384, 0.309919, 13.957404], [0.31, 2.33943, 17.152404], [-1.568781, 3.424145, 18.5383], [5.946343, 1.254715, 20.145179], [4.067562, 2.33943, 17.152404], [2.188781, 3.424145, 18.5383], [2.188781, 1.254715, 20.145179], [-1.56878, 5.593574, 17.152404], [0.31, 0.17, 18.5383], [4.067562, 4.508859, 20.145179], [2.188782, 5.593574, 17.152404], [4.067562, 0.17, 18.5383], [0.31, 4.508859, 20.145179]]}, "relaxed": {"symbols": ["N", "Si", "N", "Mo", "N", "Si", "N", "N", "Si", "N", "Mo", "N", "Si", "N", "N", "Si", "N", "Mo", "N", "Si", "N", "N", "Si", "N", "Mo", "N", "Si", "N", "N", "Si", "N", "Mo", "N", "Si", "N", "N", "Si", "N", "Mo", "N", "Si", "N", "N", "Si", "N", "Mo", "N", "Si", "N", "S", "Hf", "Se", "S", "Hf", "Se", "S", "Hf", "Se", "S", "Hf", "Se"], "cell": [[7.515124, 0.0, 0.0], [-3.757561, 6.508289, 0.0], [0.0, 0.0, 27.253362]], "positions": [[3.757625, 2.169383, 7.0], [3.221419, 0.619834, 7.515491], [3.220993, 0.619966, 9.245701], [4.831254, 0.929586, 10.506202], [3.220085, 0.618656, 11.764449], [3.219985, 0.619, 13.493948], [3.756446, 2.168789, 13.999551], [3.220455, 4.958672, 7.000848], [2.68374, 3.408575, 7.515389], [2.684077, 3.409001, 9.245544], [4.294722, 3.71904, 10.505742], [2.684031, 3.410133, 11.763296], [2.684322, 3.409727, 13.492074], [3.222483, 4.957514, 14.009565], [1.07353, 3.099004, 7.000816], [0.537148, 1.549307, 7.51537], [0.536925, 1.549383, 9.245656], [2.147062, 1.859529, 10.505811], [0.536438, 1.550073, 11.766639], [0.536519, 1.550421, 13.497248], [1.075409, 3.101128, 14.00802], [6.441758, 1.23994, 7.000839], [2.147317, 6.198762, 7.515429], [2.147384, 6.198646, 9.245736], [1.8e-05, 1.2e-05, 10.506549], [2.146947, 6.198289, 11.767483], [2.14741, 6.198109, 13.498613], [6.441085, 1.239664, 14.013864], [0.537012, 5.888406, 7.000855], [7.2e-05, 4.338841, 7.514942], [0.000104, 4.338834, 9.24525], [1.610348, 4.649129, 10.505631], [-0.00025, 4.339299, 11.766282], [-1.6e-05, 4.339308, 13.496668], [0.535707, 5.888929, 14.013012], [-1.6104, 4.029044, 7.000879], [5.367706, 2.479826, 7.515486], [5.367914, 2.479272, 9.24573], [-0.536553, 2.789323, 10.505694], [5.369085, 2.479072, 11.765038], [5.368355, 2.47888, 13.494909], [-1.610081, 4.027343, 14.012535], [1.610629, 0.309553, 7.000895], [-2.684301, 5.268458, 7.515441], [-2.684191, 5.268632, 9.245633], [-1.073612, 5.578379, 10.50532], [-2.683057, 5.268427, 11.766433], [-2.683145, 5.268484, 13.496916], [1.609719, 0.311033, 14.01075], [0.308037, 2.337001, 17.328229], [-1.568768, 3.423401, 18.677469], [5.946833, 1.254766, 20.253362], [4.067656, 2.340097, 17.33186], [2.188927, 3.424641, 18.678726], [2.188957, 1.255297, 20.25281], [-1.569418, 5.593232, 17.32759], [0.30941, 0.170074, 18.677216], [4.067989, 4.50968, 20.252951], [2.186945, 5.593905, 17.327312], [4.06691, 0.16991, 18.677753], [0.310634, 4.509209, 20.252797]]}}, "notes_on_the_results": {"warnings": ["One barrier is too near zero for this method to settle the type of alignment."]}, "run_times": ["r²SCAN+rVV10 relaxation of a free sheet in VASP, on 11×11 k-points (7 atoms): 274 s on 16 vCPUs (AMD EPYC).", "r²SCAN and HSE06 bands of a free sheet in VASP, on 18×18 k-points (7 atoms): 652 s on 16 vCPUs (AMD EPYC).", "r²SCAN bands of a free sheet with spin–orbit coupling in VASP, on 36×36 k-points (7 atoms): 865 s on 16 vCPUs (AMD EPYC).", "r²SCAN+rVV10 relaxation of a free sheet in VASP, on 9×9 k-points (3 atoms): 1,118 s on 16 vCPUs (AMD EPYC).", "r²SCAN and HSE06 bands of a free sheet in VASP, on 12×12 k-points (3 atoms): 145 s on 16 vCPUs (Intel Xeon).", "r²SCAN bands of a free sheet with spin–orbit coupling in VASP, on 24×24 k-points (3 atoms): 318 s on 16 vCPUs (Intel Xeon).", "r²SCAN+rVV10 search for the stack's spacing in VASP, on 3×3 k-points (61 atoms): 1,449 s on 16 vCPUs (Intel Xeon).", "r²SCAN+rVV10 relaxation of the stack in VASP, on 3×3 k-points (61 atoms): 1,867 s on 16 vCPUs (AMD EPYC).", "r²SCAN+rVV10 energy and dipole of the stack in VASP, on 3×3 k-points (61 atoms): 883 s on 16 vCPUs (AMD EPYC).", "r²SCAN+rVV10 energy and dipole of the stack's lower sheet in VASP, on 3×3 k-points (49 atoms): 525 s on 16 vCPUs (AMD EPYC).", "r²SCAN+rVV10 energy and dipole of the stack's upper sheet in VASP, on 3×3 k-points (12 atoms): 329 s on 16 vCPUs (Intel Xeon)."]}